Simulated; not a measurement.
{"material": "amorphous Ge₂₇Si₂₄Se₂₆Te₂₃", "nominal_atomic_percent": {"Ge": 27.0, "Se": 26.0, "Si": 24.0, "Te": 23.0}, "how_its_cells_were_made": "A learned potential (a NEP) cooled 6 melts of about 100 atoms (starting temperature 1200 K) at 0.7 K/ps, under 0.3 GPa, and another, PET-MAD, annealed them. VASP, in r²SCAN+rVV10 without spin, then relaxed each glass's atoms and volume at 0 K. The melts were cooled under a load, which was chosen to bring six trial glasses near their measured densities. So fast a quench leaves more disorder than a real glass has, and the composition may really crystallise or unmix.", "cell": "Number 3 of 6. One cell's values scatter about the glass's.", "atoms_in_the_cell": {"Ge": 27, "Se": 26, "Si": 24, "Te": 23}, "structure": {"method": "A learned potential's quench, last relaxed in r²SCAN+rVV10 by our DFT code.", "cubic_cell_side_angstrom": 14.433, "positions_angstrom": {"Ge": [[11.25, 0.53, 7.37], [0.09, 12.04, 3.68], [8.51, 8.91, 13.19], [3.13, 13.93, 1.31], [9.55, 1.91, 6.21], [7.22, 7.85, 9.38], [8.22, 12.82, 13.27], [7.68, 11.81, 10.95], [12.06, 13.85, 11.07], [5.51, 4.36, 7.31], [4.94, 1.2, 1.09], [10.56, 8.33, 11.98], [10.66, 13.52, 13.07], [11.41, 0.05, 2.37], [1.03, 14.15, 2.68], [12.19, 12.82, 4.2], [1.54, 4.0, 10.66], [14.31, 0.75, 10.69], [7.18, 0.18, 0.37], [10.64, 10.71, 1.33], [11.67, 12.68, 6.64], [12.0, 11.55, 10.15], [9.68, 10.99, 9.5], [1.66, 4.3, 8.12], [10.5, 3.19, 9.94], [13.29, 11.31, 8.02], [5.83, 6.76, 4.45]], "Se": [[7.43, 2.26, 12.03], [9.86, 2.45, 3.92], [3.11, 6.96, 11.02], [7.97, 13.77, 2.49], [1.66, 9.88, 12.16], [2.76, 1.81, 10.43], [13.98, 7.53, 9.98], [13.74, 7.03, 3.64], [7.23, 10.28, 1.85], [5.98, 6.02, 12.67], [8.94, 3.82, 0.76], [0.32, 1.27, 13.12], [5.35, 4.28, 9.78], [3.39, 3.22, 6.87], [0.88, 6.59, 14.11], [14.33, 3.55, 4.71], [10.81, 1.38, 13.73], [4.18, 12.19, 2.58], [0.09, 10.33, 1.96], [5.29, 12.61, 6.06], [4.49, 10.29, 8.94], [3.85, 8.3, 0.33], [7.57, 0.63, 5.92], [2.36, 13.33, 8.51], [7.2, 6.54, 1.6], [10.47, 8.22, 1.3]], "Si": [[3.45, 12.84, 4.69], [13.88, 7.2, 7.71], [2.37, 9.6, 8.38], [8.41, 8.31, 2.39], [2.76, 8.03, 6.69], [2.42, 7.89, 13.03], [0.96, 8.52, 3.03], [1.59, 8.54, 10.3], [8.62, 1.92, 13.96], [8.71, 4.06, 11.4], [2.48, 9.2, 4.69], [1.24, 11.53, 7.57], [7.03, 5.61, 10.61], [7.85, 1.24, 3.73], [8.59, 10.85, 0.13], [0.86, 5.61, 4.59], [1.75, 11.36, 5.27], [7.79, 6.75, 13.84], [2.16, 7.23, 1.49], [9.4, 5.12, 13.35], [2.54, 1.25, 12.65], [14.05, 3.67, 6.98], [4.46, 12.44, 8.2], [1.35, 6.27, 6.8]], "Te": [[12.34, 12.56, 0.49], [10.65, 10.77, 3.87], [2.44, 0.7, 4.65], [6.15, 13.6, 9.74], [13.71, 1.18, 7.36], [12.17, 5.38, 7.4], [8.92, 3.8, 7.87], [12.47, 10.04, 12.22], [5.98, 2.73, 2.96], [9.31, 11.55, 7.0], [13.68, 1.43, 2.06], [4.76, 9.13, 3.71], [2.87, 5.34, 3.04], [10.01, 0.53, 9.72], [3.38, 13.32, 13.19], [13.07, 3.15, 10.95], [11.65, 6.11, 12.76], [13.01, 9.22, 6.44], [3.87, 2.96, 13.96], [9.9, 8.31, 9.44], [8.36, 7.92, 4.83], [5.1, 7.12, 7.04], [6.52, 9.49, 11.57]]}}, "density": {"method": "The volume that VASP's r²SCAN+rVV10 gave after the learned potential's quench.", "known_error": "It was about 4% under the measured density in 32 chalcogenide glasses and films.", "g_per_cm3": 4.21}, "thermal_conductivity": {"method": "Calculated by the harmonic theory of Allen and Feldman, in r²SCAN+rVV10 without spin, by our plane-wave PAW DFT code. That relaxed the cell's atoms again at its volume, to 0.003 eV/Å, and found its force constants by perturbation theory, at 300 eV and Γ. They were interpolated to 4×4×4 wavevectors, with the long-ranged forces of the Born charges. A mode's diffusivity sums its couplings to the others by the heat flux, and we gave that sum's delta function a Gaussian's standard deviation of 0.46 meV, which is four spacings of the lower half of the modes. The modes have Bose–Einstein statistics, and the structure is frozen at every temperature. Anharmonicity, the long free paths of sound waves, any electrons' heat and a film's interfaces are left out.", "known_error": "It usually reads low, and it failed its check on changes. For about 35 chalcogenide glasses and films at room temperature, it gave a median of about 0.75 of the measured value, and 0.6 to 1.15 for eight in ten. Most bulk selenides read about 0.7, as did Ge₂Sb₂Te₅, the best-measured film, while one laboratory's films and two Te-rich glasses mostly read high. It followed the changes among bulk Ge–Ga–Se glasses, but among like tellurides it did worse than assuming none. Other temperatures are unchecked, and many such glasses soften or crystallise below 600 K.", "at_300_k_w_per_m_k": 0.161, "along_x_y_and_z_at_300_k_w_per_m_k": [0.135, 0.137, 0.211], "by_temperature_w_per_m_k": {"100 K": 0.14, "150 K": 0.151, "200 K": 0.157, "250 K": 0.159, "300 K": 0.161, "400 K": 0.163, "500 K": 0.164, "600 K": 0.164}}, "dielectric_response": {"method": "Perturbation theory in r²SCAN+rVV10 by our DFT code, on one shifted k-point, with the ions' part from the harmonic modes at Γ. One soft mode can dominate that part in a cell.", "known_error": "These weren't checked against measurements, and defect levels in a quenched cell's gap can inflate them. In 99 chalcogenide cells the electronic constant was a median 6% above that of a method in VASP, and the static one 9%. In this cell, the program warned that the k-points may be too few for this response.", "electronic_dielectric_constant": 9.83, "static_dielectric_constant": 14.0, "mean_born_charges_e": {"Ge": 1.18, "Se": -1.53, "Si": 1.42, "Te": -1.13}}, "run_times": ["r²SCAN+rVV10 relaxation, perturbation theory with a field and Allen–Feldman sums in our DFT code (100 atoms): 951 s on 16 vCPUs (AMD EPYC)."]}